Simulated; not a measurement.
{"formula": "Rb2LiYbCl6", "space_group": "Fm-3m", "property": "magnetic ordering temperature, exchange couplings and magnons", "method": {"name": "r²SCAN+rVV10 fit to collinear orders' energies, with a classical Monte Carlo", "program": "The DFT code and UppASD 6.0.2", "known_error": "Our tests had too few crystals with such spins to give its error."}, "notes": ["These values belong to the calculated collinear order, which may well not be the real one, and another order would have others.", "The couplings are from the energies of collinear orders, with the relaxed crystal held. 8 runs were made, in cells of up to 40 atoms. The k-meshes have 16 to 36 points. The order's distortion, which is averaged out of the structure, is left out of these runs too. It lowers the calculated order, so the model can understate that order's stability and its ordering temperature.", "The Curie–Weiss temperature is much rougher than an ordering temperature, and can have the wrong sign where couplings compete.", "With the same couplings, quantum spins S would have mean-field and Curie–Weiss temperatures (S + 1)/S times as large as these classical ones.", "The remaining notes are on the crystal's structure and ground state.", "r²SCAN binds trivalent Yb too weakly, by about 0.6 eV for each Yb atom beyond its usual error, and divalent YbCl₂ by 0.4, in our tests against measurement. It also puts Yb's filled 4f levels too high, which narrows the gap of a compound of divalent Yb or closes it.", "Beside the open 4f shell of trivalent Ce, Eu or Yb, the gap in r²SCAN+rVV10 usually opens at the 4f levels, and was 4 to 8 times too narrow in our tests on five oxides.", "r²SCAN+rVV10 can choose the wrong magnetic order, or give one to a crystal that really has none."], "caution": "Some of these results are doubtful; see the notes after them.", "values": {"neel_temperature_K": null}, "structure": {"cell": {"a": 10.176}, "sites": [["Rb", "8c", 0.25, 0.25, 0.25], ["Li", "4a", 0, 0, 0], ["Yb", "4b", 0.5, 0.5, 0.5], ["Cl", "24e", 0.2474, 0, 0]], "relaxed_in": "r²SCAN+rVV10", "starting_structure": "a calculated one from the Alexandria database"}, "ground_state": {"method": "r²SCAN+rVV10", "program": "dft", "energy_above_hull_meV_per_atom": 0, "magnetic_order": "antiferromagnetic", "kind_of_order_is_decided_in_this_method": false}, "notes_on_the_results": {"notes": ["Those differ slightly, which adds to the error of any difference between the runs, and can by itself fail a check.", "The fit is too poor for any of the figures below to be given as a value. Such a misfit comes from couplings of more than two spins, from orbitals that are filled differently in different orders, or from longer couplings than could be fitted.", "They are fitted to E = −Σ J e·e over pairs of unit vectors, so a positive J favours parallel spins. There is 1 coupling, out to 7.2 Å, which takes in those of longer bonds. The fit misses the energies by 100 meV per spin, where those energies span 230 meV per spin. The spins are Yb 1.0 μB, by the orders' net moments. Spin–orbit coupling is left out, and the functional describes the f moments of Yb badly, so what follows may be far from the truth.", "The chief couplings in meV, each with the first atom's number of such neighbours and how their spins lie: Yb–Yb +3.68 (12 at 7.20 Å, 67% opposed).", "All of one atom's couplings add up to: Yb −14.7 meV. In such a sum each counts as positive where it favours this order. In the model, parallel spins lie 29 meV per spin below this order, with the structure held.", "Cooled in UppASD, the model ends in another collinear order, 29 meV per spin below this order. In that state the Yb–Yb pairs at 7.20 Å that are opposed in this order have a mean cosine of +1.00. The gain is under twice what the fit misses its own energies by, so it doesn't show which state is really lower.", "In a classical Monte Carlo (UppASD) the cooled state orders at 136 K, against 171 K in mean field. That state isn't the collinear order that was calculated. The Curie–Weiss temperature is +171 K for these classical spins.", "The remaining notes are on the crystal's structure and ground state.", "The magnetic order is undecided, since the lowest states are too close to rank with confidence.", "A distortion to a lower symmetry strains the crystal by up to 0.6%, which is averaged out in the structure that is given."]}, "run_times": {"this_property": ["r²SCAN+rVV10 single point, 2 runs (20 atoms, 36 k-points, spin-polarised): 94 s to 2.2 min each on 4 vCPUs (Intel Xeon).", "r²SCAN+rVV10 single point, 4 runs (spin-polarised): from 46 s (20 atoms, 32 k-points) to 71 s (40 atoms, 16 k-points) on 16 vCPUs, summing to 4.0 min.", "r²SCAN+rVV10 single point, 2 runs (40 atoms, 16 k-points, spin-polarised): 29 to 36 s each on 16 vCPUs (Intel Xeon).", "UppASD, classical Heisenberg Monte Carlo temperature scan with the model's ground state (2 spins and 12 couplings per cell, supercells of some thousands of spins): 17 s on 16 vCPUs (Intel Xeon).", "Together these used 1.7 vCPU-hours."]}}